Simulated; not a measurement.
{"formula": "InNb2F11", "space_group": "Ibam", "property": "electronic permittivity and Born charges", "method": {"name": "HSE06 perturbation theory, with the ions held, on the structure from r²SCAN", "program": "dft", "known_error": "In our tests of HSE06 on 19 crystals without moments, the electronic permittivity was typically 2% from the measured one, and at worst 35% too low."}, "notes": ["The indices and the reflectance, at normal incidence, hold well below the gap and above the vibrations, and the polarisability is by Clausius and Mossotti's relation. A single permittivity is a mean over directions, and the single index and the reflectance follow from the mean electronic permittivity. The principal indices are listed lowest first, and the birefringence is their spread.", "Tensors have x along a and y in the plane of a and b, and a Born tensor is that of the atom at its site's listed position, with a row for each direction of the field. An element's sites are numbered in the structure's order.", "The remaining notes are on the crystal's structure and ground state.", "The gap of a halide in r²SCAN is typically 25 to 35% too narrow, by our tests."], "caution": "Some of these results are doubtful; see the notes after them.", "structure": {"cell": {"a": 7.96, "b": 10.23, "c": 12.446}, "sites": [["In", "4a", 0, 0, 0.25], ["Nb", "8j", 0.1107, 0.3153, 0], ["F", "4d", 0.5, 0, 0], ["F", "8j", 0.1316, 0.7094, 0], ["F", "16k", 0.1007, 0.1825, 0.1058], ["F", "16k", 0.2351, 0.4018, 0.1074]], "relaxed_in": "r²SCAN", "starting_structure": "a calculated one from the Alexandria database"}, "values": {"electronic_permittivity": 2.4, "refractive_index": 1.55, "principal_refractive_indices": [1.527, 1.545, 1.576], "birefringence": 0.049, "reflectance_below_the_gap": 0.046, "electronic_polarisability_Å3_per_formula_unit": 19.3, "electronic_permittivity_tensor": [[2.33, 0, 0], [0, 2.48, 0], [0, 0, 2.39]], "born_charges_e": [{"site": "In", "mean": 1.88, "tensor": [[1.45, 0, 0], [0, 1.85, 0], [0, 0, 2.34]]}, {"site": "Nb", "mean": 5.43, "tensor": [[5.69, 0.25, 0], [0.28, 5.93, 0], [0, 0, 4.67]]}, {"site": "F1", "mean": -1.37, "tensor": [[-0.98, -0.98, 0], [-1.02, -2.8, 0], [0, 0, -0.34]]}, {"site": "F2", "mean": -1.21, "tensor": [[-2.56, -0.56, 0], [-0.42, -0.68, 0], [0, 0, -0.39]]}, {"site": "F3", "mean": -1.14, "tensor": [[-0.6, -0.28, 0.26], [-0.18, -1.43, 0.98], [0.15, 0.98, -1.39]]}, {"site": "F4", "mean": -1.1, "tensor": [[-1.09, -0.4, -0.71], [-0.46, -0.95, -0.6], [-0.67, -0.49, -1.25]]}]}, "ground_state": {"method": "r²SCAN", "program": "dft", "energy_above_hull_meV_per_atom": 40, "magnetic_order": "none"}, "notes_on_the_results": {"notes": ["The structure's stability wasn't tested in HSE06. In r²SCAN a vibration at Γ is imaginary, at 30i cm⁻¹."]}, "run_times": {"this_property": ["HSE06 single point (28 atoms, 16 k-points): 27 s on 16 vCPUs (Intel Xeon).", "HSE06 DFPT permittivity and Born charges with their ground state (28 atoms, 16 k-points, further k-points of its own for the field's response): 72 s on 32 vCPUs (Intel Xeon).", "Together these used 46 vCPU-minutes."]}}